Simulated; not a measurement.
{"material": "amorphous SiO₂/largely crystalline HfO₂ with an oxide layer of 50% Ge and 50% Ra", "family": "dipole layers between amorphous silica and largely crystalline hafnia", "design": {"dopant": "Ra", "codopant": "Ge", "share": 50}, "added_cations_1e14_per_cm2": {"Ge": 3.63, "Ra": 3.63}, "method": "Learned potentials made this structure. NEP89 quenched the two films, and PET-MAD relaxed them, and then, with every mass set to 25 u, melted the middle of the stack at 5000 K, held it at 3200 K for 4.5 ps, cooled it to 1400 K in 9 ps and then to 100 K, and relaxed it. r²SCAN at 500 eV (PAW, Γ point, dipole correction) then relaxed it for up to 12 steps, towards 0.12 eV/Å. Atoms tagged 0 stayed where the potentials put them, and those tagged 2 moved as one body. The undoped stacks' and crystalline oxides' values were calculated beforehand in the DFT code, with the same PAW files. A threshold shift is the vacuum step of a blank, which is the same stack with a layer of HfO₂, less this stack's.", "check_against_measurements": "This method missed its check: for six elements, differences between mean shifts were 0.32 V off, where 0.25 was allowed and predicting no change gives 0.44. That supports a large change's direction, and not its size. The other quantities are unchecked. No measured shift was compared for Ge. No measured shift was compared for Ra.", "limits": "There is no silicon channel, gate metal or fixed charge, and the layer was put at the interface by hand. The potentials have no explicit long-range electrostatics. PET-MAD's energies favour large dipoles more than r²SCAN's do, so it probably exaggerates differences between layers. The slab's free faces can set its gap. The melt's height is fixed by an assumed volume for each oxide, which the added thickness mostly repeats.", "note": "This is one small glass. Its step scatters from glass to glass by 0.6 to 1.2 V, depending on the layer, so only the mean of many is a prediction. A state's shares are as the DFT code divides it among the atoms, and another division would give other shares.", "zero_of_the_shifts": "The blank only adds HfO₂ to HfO₂, which should shift nothing, yet its vacuum step lies 0.26 ± 0.05 V from that of the stack with no layer, for an unknown cause. So the zero of these shifts is unsure by about that much, and those from the blank were mostly more negative than the measured ones.", "threshold_shift_of_all_cells_V": {"mean": -0.895, "standard_error": 0.082, "cells": 118, "mean_from_the_stack_with_no_layer": -0.644}, "r2SCAN": {"vacuum_step_hafnia_less_silica_eV": -0.643, "slab_gap_eV": 4.018, "highest_filled_state_shares": {"O": 0.95, "Si": 0.0, "Hf": 0.04, "Ge": 0.0, "Ra": 0.0}, "lowest_empty_state_shares": {"O": 0.64, "Si": 0.06, "Hf": 0.1, "Ge": 0.11, "Ra": 0.09}, "threshold_shift_V": -0.818, "largest_force_left_eV_per_angstrom": 0.081, "dopants": {"Ge": {"effective_coordination_number": 3.92, "oxygen_bond_angstrom": 1.743, "share_of_its_oxygens_on_Si": 0.43, "share_of_its_oxygens_on_Hf": 0.14}, "Ra": {"effective_coordination_number": 5.88, "oxygen_bond_angstrom": 2.733, "share_of_its_oxygens_on_Si": 0.14, "share_of_its_oxygens_on_Hf": 0.62}}, "Si_O_Si_bridges": 44, "oxygens_on_one_Si": 8, "O_O_bonds": 0}, "structure_from_the_learned_potentials": {"cell_angstrom": [10.5, 10.5, 30.0], "elements": "O Si O O O O O O O O O O O Si Si Si O O Si Si O O O O Si Si O Si Si O Si O Si O O O O Si O Si Si O O O Si O O O O O Si O O O O O O O Si O Si O Si O O Si Si Si Si O O O Hf O O Hf Hf O O O O O O O O O O O O Hf O O O Hf O Hf O O O O O O Hf O Hf O O Hf Hf Hf O O Hf O O O Hf Hf O O O O Hf O Hf Hf O Hf O Hf O Hf O O Hf Hf O O O Hf O O O Hf Ge O O Ge O O O Ra Ra O O O Ge Ra O Ge O O O Ra", "tags": "01100111000100001100110111110001100100111000001010010110000111100011001111121122222111212221111211212221112211212222112211212122112221122211121211111111111111111111", "positions_angstrom": [[9.02, 7.674, 6.284], [8.53, 7.809, 12.279], [3.33, 7.038, 10.799], [6.569, 7.898, 8.894], [5.704, 0.952, 7.936], [4.37, 7.964, 14.587], [9.904, 7.317, 12.968], [2.591, 1.676, 10.097], [7.184, 9.766, 6.347], [5.627, 4.313, 5.718], [6.888, 3.154, 7.603], [10.375, 2.664, 12.181], [9.786, 10.264, 6.244], [10.114, 6.482, 6.622], [3.222, 9.884, 6.565], [6.782, 3.162, 5.975], [6.873, 4.863, 14.787], [2.893, 5.872, 15.201], [4.653, 4.762, 6.984], [9.652, 3.538, 6.259], [5.575, 5.911, 10.534], [2.08, 9.46, 10.043], [3.261, 10.345, 8.117], [6.123, 2.657, 9.93], [4.139, 5.703, 11.244], [2.144, 7.816, 9.983], [4.652, 1.904, 11.777], [0.801, 6.833, 12.324], [9.175, 4.836, 8.881], [6.327, 1.685, 5.484], [5.993, 0.391, 6.412], [6.974, 9.847, 10.555], [5.718, 8.973, 14.688], [0.166, 2.249, 6.117], [3.303, 5.57, 6.56], [8.912, 4.61, 12.944], [5.41, 5.811, 7.95], [2.508, 6.942, 6.977], [5.878, 9.586, 13.162], [6.142, 2.456, 11.534], [7.756, 8.762, 9.601], [2.224, 7.022, 8.569], [3.272, 8.268, 6.484], [9.987, 6.098, 8.214], [8.67, 9.215, 6.775], [1.891, 0.118, 5.943], [8.576, 7.815, 10.649], [4.352, 3.371, 7.821], [7.119, 1.315, 12.181], [10.084, 5.055, 5.812], [0.534, 0.724, 6.647], [9.713, 4.365, 10.322], [1.067, 7.062, 6.265], [3.136, 3.358, 16.319], [6.392, 3.902, 12.198], [8.748, 9.251, 8.396], [8.274, 3.358, 5.403], [9.363, 3.619, 7.842], [5.638, 2.512, 8.409], [3.5, 4.191, 10.945], [7.038, 10.184, 12.162], [4.232, 5.886, 12.888], [10.059, 4.23, 11.871], [4.597, 10.316, 5.844], [0.81, 0.624, 8.276], [6.348, 6.304, 9.15], [3.264, 2.584, 11.308], [3.38, 6.808, 13.942], [2.168, 0.381, 9.166], [7.698, 5.417, 9.145], [8.335, 9.366, 12.717], [0.824, 5.208, 12.212], [3.794, 7.638, 19.39], [8.46, 6.2, 18.606], [8.826, 10.46, 15.656], [1.989, 0.787, 24.164], [1.946, 10.22, 20.393], [0.752, 0.943, 14.42], [3.738, 7.186, 24.596], [3.738, 9.993, 24.537], [7.237, 9.995, 24.544], [7.24, 1.936, 24.595], [3.739, 4.743, 24.542], [7.328, 0.844, 20.391], [7.172, 3.628, 20.87], [3.772, 6.215, 20.865], [8.978, 4.79, 22.588], [2.104, 1.229, 18.924], [8.987, 7.511, 22.781], [8.988, 0.789, 24.167], [5.487, 10.038, 22.583], [0.064, 1.84, 17.049], [5.498, 8.949, 18.882], [5.43, 10.294, 20.454], [0.213, 8.986, 20.866], [1.989, 6.038, 24.169], [0.16, 6.087, 20.3], [7.227, 6.171, 20.811], [8.977, 10.039, 22.583], [8.926, 3.404, 18.88], [7.236, 4.746, 24.55], [5.487, 4.79, 22.587], [5.49, 0.788, 24.168], [5.405, 3.703, 18.913], [5.49, 5.047, 20.549], [2.413, 9.072, 18.854], [3.738, 1.934, 24.594], [0.239, 3.374, 23.069], [0.378, 2.517, 19.033], [1.94, 5.183, 20.421], [1.986, 4.785, 22.586], [7.394, 1.531, 17.36], [3.74, 8.624, 23.066], [1.989, 2.259, 22.777], [5.489, 7.511, 22.783], [1.986, 10.034, 22.581], [7.318, 10.091, 16.824], [8.97, 4.994, 20.354], [0.236, 9.993, 24.534], [0.239, 7.186, 24.594], [3.78, 8.928, 20.971], [10.397, 0.87, 20.052], [0.239, 8.623, 23.065], [3.686, 0.915, 20.856], [7.238, 3.379, 23.072], [8.977, 10.024, 20.476], [7.24, 7.187, 24.597], [3.739, 3.375, 23.068], [0.204, 3.594, 20.854], [7.027, 2.382, 19.14], [0.24, 1.934, 24.593], [8.987, 6.04, 24.172], [5.491, 2.261, 22.783], [7.24, 8.836, 20.925], [7.14, 7.531, 19.304], [5.49, 6.039, 24.172], [8.989, 2.263, 22.78], [0.237, 4.744, 24.54], [5.468, 6.426, 18.894], [3.688, 2.412, 19.487], [3.801, 3.69, 20.987], [1.988, 7.508, 22.779], [2.062, 3.701, 19.03], [7.238, 8.628, 23.069], [0.985, 2.378, 13.487], [2.024, 7.365, 13.258], [7.294, 6.821, 12.717], [10.466, 0.435, 15.96], [0.585, 5.09, 16.758], [5.232, 1.183, 18.905], [5.53, 10.29, 15.68], [0.292, 7.506, 17.811], [3.195, 0.491, 16.492], [2.456, 6.34, 18.729], [2.509, 2.39, 12.725], [0.847, 3.742, 14.568], [1.888, 4.451, 15.843], [5.125, 5.166, 16.57], [0.965, 9.64, 16.42], [7.243, 5.11, 13.14], [6.905, 8.326, 15.596], [0.826, 7.416, 10.828], [8.315, 9.221, 18.514], [8.95, 3.769, 16.006]]}, "structure_after_r2SCAN": {"cell_angstrom": [10.5, 10.5, 30.0], "elements": "O Si O O O O O O O O O O O Si Si Si O O Si Si O O O O Si Si O Si Si O Si O Si O O O O Si O Si Si O O O Si O O O O O Si O O O O O O O Si O Si O Si O O Si Si Si Si O O O Hf O O Hf Hf O O O O O O O O O O O O Hf O O O Hf O Hf O O O O O O Hf O Hf O O Hf Hf Hf O O Hf O O O Hf Hf O O O O Hf O Hf Hf O Hf O Hf O Hf O O Hf Hf O O O Hf O O O Hf Ge O O Ge O O O Ra Ra O O O Ge Ra O Ge O O O Ra", "tags": "01100111000100001100110111110001100100111000001010010110000111100011001111121122222111212221111211212221112211212222112211212122112221122211121211111111111111111111", "positions_angstrom": [[9.02, 7.674, 6.284], [8.481, 7.824, 12.261], [3.323, 7.059, 10.789], [6.569, 7.898, 8.894], [5.704, 0.952, 7.936], [4.248, 7.908, 14.562], [9.846, 7.312, 12.944], [2.577, 1.69, 10.06], [7.184, 9.766, 6.347], [5.627, 4.313, 5.718], [6.888, 3.154, 7.603], [10.322, 2.658, 12.118], [9.786, 10.264, 6.244], [10.114, 6.482, 6.622], [3.222, 9.884, 6.565], [6.782, 3.162, 5.975], [6.776, 4.932, 14.697], [2.728, 5.782, 15.138], [4.653, 4.762, 6.984], [9.652, 3.538, 6.259], [5.554, 5.916, 10.522], [2.065, 9.461, 10.035], [3.261, 10.345, 8.117], [6.114, 2.632, 9.925], [4.109, 5.706, 11.225], [2.128, 7.818, 9.984], [4.592, 1.91, 11.749], [0.745, 6.831, 12.304], [9.175, 4.836, 8.881], [6.327, 1.685, 5.484], [5.993, 0.391, 6.412], [6.958, 9.869, 10.524], [5.581, 8.937, 14.611], [0.166, 2.249, 6.117], [3.303, 5.57, 6.56], [8.84, 4.605, 12.878], [5.41, 5.811, 7.95], [2.508, 6.942, 6.977], [5.774, 9.51, 13.063], [6.089, 2.445, 11.532], [7.746, 8.777, 9.597], [2.224, 7.022, 8.569], [3.272, 8.268, 6.484], [9.987, 6.098, 8.214], [8.67, 9.215, 6.775], [1.891, 0.118, 5.943], [8.579, 7.843, 10.632], [4.352, 3.371, 7.821], [7.032, 1.296, 12.204], [10.084, 5.055, 5.812], [0.534, 0.724, 6.647], [9.729, 4.374, 10.299], [1.067, 7.062, 6.265], [3.025, 3.252, 16.326], [6.321, 3.902, 12.157], [8.748, 9.251, 8.396], [8.274, 3.358, 5.403], [9.363, 3.619, 7.842], [5.638, 2.512, 8.409], [3.474, 4.204, 10.88], [6.962, 10.165, 12.143], [4.149, 5.852, 12.865], [10.022, 4.228, 11.858], [4.597, 10.316, 5.844], [0.81, 0.624, 8.276], [6.348, 6.304, 9.15], [3.219, 2.611, 11.279], [3.267, 6.741, 13.93], [2.168, 0.381, 9.166], [7.698, 5.417, 9.145], [8.266, 9.371, 12.705], [0.779, 5.207, 12.216], [3.642, 7.654, 19.21], [8.298, 6.189, 18.443], [8.591, 10.554, 15.433], [1.817, 0.832, 23.971], [1.774, 10.241, 20.178], [0.658, 0.856, 14.272], [3.566, 7.231, 24.403], [3.566, 10.038, 24.344], [7.065, 10.04, 24.351], [7.068, 1.981, 24.402], [3.567, 4.788, 24.349], [7.173, 0.863, 20.22], [7.003, 3.662, 20.702], [3.619, 6.266, 20.709], [8.807, 4.835, 22.395], [1.931, 1.245, 18.736], [8.816, 7.556, 22.587], [8.816, 0.834, 23.974], [5.315, 10.083, 22.39], [-0.097, 1.764, 16.885], [5.353, 8.976, 18.694], [5.266, 10.32, 20.259], [0.05, 9.01, 20.68], [1.817, 6.083, 23.976], [0.009, 6.102, 20.134], [7.066, 6.207, 20.646], [8.806, 10.084, 22.389], [8.755, 3.404, 18.722], [7.064, 4.791, 24.357], [5.316, 4.835, 22.394], [5.318, 0.833, 23.975], [5.264, 3.726, 18.744], [5.328, 5.081, 20.36], [2.266, 9.086, 18.653], [3.566, 1.979, 24.401], [0.067, 3.419, 22.875], [0.215, 2.533, 18.831], [1.788, 5.209, 20.237], [1.814, 4.83, 22.393], [7.241, 1.566, 17.205], [3.568, 8.669, 22.872], [1.817, 2.304, 22.584], [5.317, 7.556, 22.59], [1.814, 10.079, 22.388], [7.154, 10.134, 16.684], [8.815, 5.01, 20.17], [0.064, 10.038, 24.341], [0.068, 7.231, 24.401], [3.611, 8.963, 20.779], [10.236, 0.896, 19.871], [0.067, 8.668, 22.871], [3.516, 0.95, 20.65], [7.067, 3.424, 22.878], [8.825, 10.043, 20.278], [7.068, 7.232, 24.404], [3.567, 3.42, 22.875], [0.019, 3.615, 20.677], [6.871, 2.402, 18.992], [0.068, 1.98, 24.4], [8.815, 6.085, 23.978], [5.319, 2.306, 22.589], [7.079, 8.861, 20.738], [6.998, 7.541, 19.124], [5.318, 6.084, 23.979], [8.817, 2.308, 22.587], [0.066, 4.789, 24.346], [5.319, 6.453, 18.72], [3.523, 2.441, 19.276], [3.648, 3.717, 20.79], [1.817, 7.553, 22.586], [1.886, 3.704, 18.903], [7.066, 8.673, 22.875], [0.911, 2.336, 13.438], [1.961, 7.38, 13.223], [7.237, 6.835, 12.628], [10.259, 0.381, 15.781], [0.457, 4.885, 16.811], [5.088, 1.203, 18.73], [5.361, 10.275, 15.55], [0.12, 7.433, 17.644], [2.952, 0.388, 16.362], [2.354, 6.32, 18.545], [2.437, 2.443, 12.668], [0.746, 3.667, 14.538], [1.766, 4.336, 15.858], [5.005, 5.14, 16.451], [0.693, 9.546, 16.227], [7.177, 5.132, 13.073], [6.78, 8.315, 15.501], [0.801, 7.4, 10.802], [8.168, 9.245, 18.34], [8.765, 3.71, 15.922]]}, "run_times": ["melt and quench of 2 cells with the learned potential PET-MAD, 64 runs (164 atoms): 2,034 to 4,594 s each on 4 vCPUs (AMD EPYC, Intel Xeon).", "r²SCAN relaxation, 128 runs (164 atoms): 271 to 3,019 s each on 16 vCPUs (AMD EPYC, Intel Xeon).", "HSE06 single point, 4 runs (164 atoms): 438 to 837 s each on 16 vCPUs (AMD EPYC, Intel Xeon)."]}